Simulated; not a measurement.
{"formula": "Ba3SrS4", "space_group": "Cmmm", "property": "Seebeck coefficient against doping and temperature", "of": {"carriers": "holes"}, "method": {"name": "Boltzmann equation at a constant relaxation time, on HSE06's bands with spin–orbit coupling, as our own script fitted them to its levels and r²SCAN's", "program": "The DFT code and BoltzTraP2 26.3.1", "known_error": "In our only tests with gaps over 1 eV in r²SCAN, on three oxides and TiCoSb, whose gaps reach 2.2 eV, it fell short of all 14 measured coefficients, typically by a third."}, "notes": ["BoltzTraP2 interpolated the bands from 262 k-points that symmetry leaves distinct, and misses further points near the edges by about 1 meV.", "Each mass is that of one parabolic band with as many holes and the same conductivity or Seebeck coefficient.", "The values without an axis are for grains of all orientations side by side.", "While one sign of carrier conducts, the coefficient depends on how the relaxation time changes with energy, and not on its length. The second set of values has scattering in proportion to the density of states, which in doped crystals missed measurements by more, nearly always falling short, and sometimes had the wrong sign.", "Doping only moves the Fermi level in the static crystal's bands, which is crude at 10²¹ per cm³. Phonon drag and polarons are left out, and whether the crystal can be so doped or so heated isn't calculated.", "The remaining notes are on the crystal's structure and ground state.", "The gap in r²SCAN+rVV10 is typically 20 to 30% too narrow, by our tests."], "structure": {"cell": {"a": 8.916, "b": 12.602, "c": 4.456}, "sites": [["Ba", "2a", 0, 0, 0], ["Ba", "4f", 0.25, 0.25, 0.5], ["Sr", "2b", 0.5, 0, 0], ["S", "4h", 0.2591, 0, 0.5], ["S", "4i", 0, 0.255, 0]], "relaxed_in": "r²SCAN+rVV10", "starting_structure": "a calculated one from the Alexandria database"}, "values": {"net_doping_per_cm3": [1e+18, 1e+19, 1e+20, 1e+21], "seebeck_coefficient_microvolt_per_K": {"300 K": [577, 382, 206, 98], "600 K": [718, 521, 328, 163], "900 K": [785, 587, 391, 206]}, "seebeck_coefficient_with_scattering_by_density_of_states_microvolt_per_K": {"300 K": [481, 287, 116, 32], "600 K": [604, 407, 217, 76], "900 K": [681, 483, 289, 120]}, "seebeck_coefficient_by_axis_microvolt_per_K": {"a": {"300 K": [569, 374, 199, 96], "600 K": [713, 516, 324, 162], "900 K": [784, 586, 390, 207]}, "b": {"300 K": [595, 398, 219, 103], "600 K": [728, 530, 337, 164], "900 K": [787, 589, 392, 203]}, "c": {"300 K": [570, 375, 200, 96], "600 K": [714, 516, 324, 163], "900 K": [785, 586, 390, 207]}}, "conductivity_over_relaxation_time_1e18_per_ohm_m_s": {"300 K": [0.031, 0.31, 2.9, 26], "600 K": [0.026, 0.26, 2.6, 23], "900 K": [0.022, 0.22, 2.2, 20]}, "conductivity_over_relaxation_time_by_axis_1e18_per_ohm_m_s": {"a": {"300 K": [0.032, 0.32, 3.0, 24], "600 K": [0.026, 0.26, 2.5, 22], "900 K": [0.022, 0.21, 2.1, 20]}, "b": {"300 K": [0.027, 0.28, 2.8, 28], "600 K": [0.026, 0.26, 2.6, 25], "900 K": [0.023, 0.23, 2.3, 21]}, "c": {"300 K": [0.033, 0.32, 3.0, 25], "600 K": [0.026, 0.26, 2.6, 23], "900 K": [0.022, 0.22, 2.2, 20]}}, "fermi_level_below_the_valence_band_top_eV": {"300 K": [-0.1, -0.04, 0.03, 0.15], "600 K": [-0.28, -0.16, -0.03, 0.12], "900 K": [-0.49, -0.31, -0.13, 0.07]}, "conductivity_mass_in_electron_masses": {"300 K": [0.92, 0.92, 0.96, 1.1], "600 K": [1.1, 1.1, 1.1, 1.2], "900 K": [1.3, 1.3, 1.3, 1.4]}, "seebeck_mass_in_electron_masses": {"300 K": [1.9, 1.9, 2.2, 3.5], "600 K": [2.9, 2.9, 3.0, 3.5], "900 K": [3.2, 3.2, 3.2, 3.4]}, "highest_power_factor_over_relaxation_time_1e10_W_per_m_K2_s": {"300 K": 25, "600 K": 62, "900 K": 85}, "doping_at_that_power_factor_per_cm3": {"300 K": 1e+21, "600 K": 1e+21, "900 K": 1e+21}, "seebeck_coefficient_at_that_power_factor_microvolt_per_K": {"300 K": 98, "600 K": 163, "900 K": 206}, "with_a_coefficient_of_at_least_100_microvolt_per_K": {"highest_power_factor_over_relaxation_time_1e10_W_per_m_K2_s": {"300 K": 24}, "doping_at_that_power_factor_per_cm3": {"300 K": 9e+20}, "seebeck_coefficient_at_that_power_factor_microvolt_per_K": {"300 K": 101}}, "gap_of_these_bands_eV": 3.08}, "ground_state": {"method": "r²SCAN+rVV10", "program": "dft", "energy_above_hull_meV_per_atom": 15, "magnetic_order": "none"}, "notes_on_the_results": {"notes": ["The bands are r²SCAN's, corrected by a fit to HSE06's own levels at 42 k-points. Near the edges the fit misses a point that is left out of it by about 2 meV, on average.", "The bands have a gap of 3.08 eV, against a gap of 2.52 eV in r²SCAN with spin–orbit coupling.", "Within 0.3 eV of their top, the valence bands have maxima at Γ (one valley, shared by 2 bands), at the zone-boundary point k = (0, 1, 0.5) (one valley, 0.08 eV lower), at the zone-boundary point k = (0, 1, 0.5) (one valley, 0.16 eV lower), at Γ (one valley, 0.17 eV lower) and further off at other points. Here k is in the reciprocal axes of the conventional cell. Valleys with a barrier of under 15 meV between them count as one.", "The highest power factor is sought among the dopings of 10¹⁷ to 10²¹ per cm³ that give the coefficient the carriers' own sign, and leave the Fermi level within 0.5 eV of the gap. At 300, 600 and 900 K it is still rising at one of those limits. At 300 K its coefficient is under 100 μV/K in size, so the carriers' own conduction of heat would leave a poor thermoelectric."]}, "run_times": {"this_property": ["r²SCAN single point, 2 runs (8 atoms): 7 s (45 k-points) and 9 s (144 k-points) on 4 vCPUs (AMD EPYC).", "r²SCAN single point with band energies, 2 runs (8 atoms, 45 k-points): 13 s (bands at 63 k-points) and 22 s (bands at 16 k-points) on 4 vCPUs (AMD EPYC).", "r²SCAN+SOC single point with band energies, 5 runs (8 atoms, 45 k-points): from 6 s (bands at 22 k-points) to 26 s (bands at 123 k-points) on 16 vCPUs (AMD EPYC), summing to 71 s.", "r²SCAN+SOC single point with band energies (8 atoms, 45 k-points, bands at 4 k-points): 15 s on 4 vCPUs (Intel Xeon).", "Gaussian-process model of a hybrid's correction to the bands, 3 runs: 2 s each on 4 vCPUs (AMD EPYC), summing to 6 s.", "HSE06+SOC single point with band energies, 2 runs (8 atoms, 45 k-points, light settings): 56 s (bands at 12 k-points) and 65 s (bands at 18 k-points) on 16 vCPUs (AMD EPYC).", "BoltzTraP2, band interpolation and Boltzmann transport (8 atoms, 12 bands, 262 irreducible k-points): 5 s on 4 vCPUs (AMD EPYC).", "BoltzTraP2, band interpolation and search for valleys (8 atoms, 12 bands, 262 irreducible k-points): 3 s on 4 vCPUs (AMD EPYC).", "Together these used 57 vCPU-minutes."]}}